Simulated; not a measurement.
{"formula": "Pd5Cu4Ag", "space_group": "P4/mmm", "property": "Bader charges", "method": {"name": "r²SCAN, with Bader's analysis of the density", "program": "our DFT code", "known_error": "In our tests on over 100 crystals, our DFT code's and VASP's mean charges of an element differed by 0.01 e in the median, and by about 0.3 e at most, in perchlorates, where our DFT code's match a calculation with all the electrons."}, "notes": ["Sites are numbered by element in the order of the structure's list, and are given only where an element's atoms differ by 0.05 e or more.", "A Bader charge is not an oxidation state: in a salt it's usually smaller, and in an alloy it also counts how the atoms share the space.", "Our own script averages the atoms' charges, and gives any maximum of the density on a bond between two like atoms of a non-metal or metalloid to those atoms.", "Electrons between the atoms, as in an electride, count as an atom's unless the density has a maximum there."], "structure": {"cell": {"a": 2.97, "c": 15.662}, "sites": [["Pd", "1a", 0, 0, 0], ["Pd", "2g", 0, 0, 0.1913], ["Pd", "2g", 0, 0, 0.3818], ["Cu", "2h", 0.5, 0.5, 0.0957], ["Cu", "2h", 0.5, 0.5, 0.2871], ["Ag", "1d", 0.5, 0.5, 0.5]], "relaxed_in": "r²SCAN", "starting_structure": "a calculated one from the Alexandria database"}, "values": {"mean_charges_e": {"Pd": -0.23, "Cu": 0.26, "Ag": 0.11}, "charges_of_unlike_sites_e": {"Pd1": -0.26, "Pd2": -0.26, "Pd3": -0.2}, "mean_basin_volumes_Å3": {"Pd": 15.8, "Cu": 10.9, "Ag": 15.8}}, "ground_state": {"method": "r²SCAN", "program": "our DFT code", "energy_above_hull_meV_per_atom": 7, "magnetic_order": "none"}, "run_times": {"this_property": ["Our DFT code, r²SCAN single point with Bader charges (10 atoms, 676 k-points): 29 s on 4 vCPUs (AMD EPYC)."]}}